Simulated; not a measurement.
{"formula": "MnFe", "space_group": "P4/nmm", "property": "orbital make-up of the electronic states", "method": {"name": "r²SCAN, with Löwdin's projections of the states", "program": "our DFT code", "known_error": "In our tests on 61 crystals, our DFT code and VASP agreed within 0.05 eV on a centre and 1 point on a share nine times in ten, but another choice of orbitals often changes a share by 10 to 60% of itself, and typically moves a centre by 0.1 eV, or by 0.3 for an early metal's d and 0.7 for a metal's p."}, "notes": ["Our DFT code projects the states on free atoms' orbitals, made orthogonal by Löwdin's method, and our own script averages over energy, so counts and shares are approximate.", "A shell's centre is the mean energy of the middle 80% of its filled states, over all its element's atoms, and its marks are the means around their 10% and 90% points. Its count includes its share of the bonds, so a formally empty shell has one too.", "Energies are from the Fermi level, and states are counted down to −12 eV. A shell may have gaps between its marks, so its centre is a mean and needn't be a level. Weight in a distant band can pull a mark far out, and the centre too.", "Densities of states are of both spins, and are converged to about 5%, except beside narrow peaks and in dips. Those at the Fermi level are averaged over about 0.1 eV, so beside a steep edge they take in its tail.", "The rest of the states lies in shells that aren't named, such as most elements' outer s, or in no orbital, as between the atoms. Most metals' empty p shells aren't projected on, so their neighbours' counts and shares take in part of that weight.", "The remaining notes are on the crystal's structure and ground state.", "r²SCAN puts the magnetic metals Cr, Fe and Co too low in energy beside many of their compounds, so one that has been made can seem unstable, most of all where that element is among its competing phases.", "r²SCAN can give a metal moments that are too large, or that the real one lacks, and can choose the wrong order.", "r²SCAN's large moments on Mn made several metals' volumes over 5% too large in our tests."], "values": {"filled_shells": {"Mn 3d": {"electrons_per_atom": 5.7, "centre_eV": -2.5, "lower_mark_eV": -4.3, "upper_mark_eV": -0.8}, "Fe 3d": {"electrons_per_atom": 6.7, "centre_eV": -2.72, "lower_mark_eV": -4.7, "upper_mark_eV": -0.9}}, "states_at_the_fermi_level_per_eV_per_atom": 0.58, "mean_states_per_eV_per_atom_in_ranges_from_the_fermi_level": {"−1.5 to 0 eV": 1.04, "−0.3 to 0 eV": 0.65, "0 to 0.3 eV": 0.59, "0 to 1.5 eV": 0.8}, "shares_at_the_fermi_level_percent": {"Fe 3d": 45, "Mn 3d": 37, "the rest": 18}, "states_at_the_fermi_level_per_eV_per_atom_of_its_element": {"Mn 3d": 0.42, "Fe 3d": 0.52}}, "structure": {"origin_choice": 2, "cell": {"a": 2.69, "c": 7.257}, "sites": [["Mn", "2c", 0.25, 0.25, 0.1312], ["Fe", "2c", 0.25, 0.25, 0.6197]], "relaxed_in": "r²SCAN", "starting_structure": "a calculated one from the Alexandria database"}, "ground_state": {"method": "r²SCAN", "program": "our DFT code", "energy_above_hull_meV_per_atom": 82, "magnetic_order": "antiferromagnetic"}, "notes_on_the_results": {"notes": ["Within 1.5 eV of the Fermi level the density of states, per eV and atom and averaged over about 0.1 eV, is highest (1.63) at the lower end of that range. Within 1.5 eV of the Fermi level it is lowest (0.55) at +0.05 eV."]}, "run_times": {"this_property": ["Our DFT code, r²SCAN single point with density of states (8 atoms, 507 k-points, 2,880-point k-mesh for the density of states, spin-polarised): 29 s on 16 vCPUs (Intel Xeon)."]}}